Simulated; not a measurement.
{"formula": "Na2PbNpBr8", "space_group": "P2/m", "property": "Bader charges", "method": {"name": "r²SCAN+U (U = 1 eV on Np), with Bader's analysis of the density", "program": "our DFT code", "known_error": "In our tests on over 100 crystals, our DFT code's and VASP's mean charges of an element differed by 0.01 e in the median, and by about 0.3 e at most, in perchlorates, where our DFT code's match a calculation with all the electrons."}, "notes": ["Sites are numbered by element in the order of the structure's list, and are given only where an element's atoms differ by 0.05 e or more.", "A Bader charge is not an oxidation state: in a salt it's usually smaller, and in an alloy it also counts how the atoms share the space.", "Our own script averages the atoms' charges, and gives any maximum of the density on a bond between two like atoms of a non-metal or metalloid to those atoms.", "The values leave out spin–orbit coupling.", "The remaining notes are on the crystal's structure and ground state.", "The ground state's moments on neptunium are the spins alone, without the orbital moments that spin–orbit coupling brings. The real moments on neptunium, and their order, may be quite different, or they may vanish.", "r²SCAN+U can choose the wrong magnetic order, or give one to a crystal that really has none."], "caution": "The crystal's structure or ground state is in some doubt; see the notes after the results.", "values": {"mean_charges_e": {"Na": 0.88, "Pb": 1.24, "Np": 2.19, "Br": -0.65}, "charges_of_unlike_sites_e": {"Br1": -0.74, "Br2": -0.65, "Br3": -0.6}, "mean_basin_volumes_Å3": {"Na": 10.2, "Pb": 26.1, "Np": 19.7, "Br": 42.7}}, "structure": {"cell": {"a": 6.679, "b": 8.868, "c": 7.024, "beta": 92.56}, "sites": [["Na", "2i", 0, 0.2411, 0], ["Pb", "1g", 0.5, 0, 0.5], ["Np", "1h", 0.5, 0.5, 0.5], ["Br", "2m", 0.2333, 0, 0.1593], ["Br", "2n", 0.2465, 0.5, 0.177], ["Br", "4o", 0.2688, 0.2737, 0.6557]], "relaxed_in": "r²SCAN+U (U = 1 eV on Np)", "starting_structure": "a calculated one from the Alexandria database"}, "ground_state": {"method": "r²SCAN+U", "program": "our DFT code", "energy_above_hull_meV_per_atom": 29, "magnetic_order": "ferromagnetic", "kind_of_order_is_decided_in_this_method": false}, "notes_on_the_results": {"notes": ["The remaining notes are on the crystal's structure and ground state.", "The magnetic order is undecided, since the lowest states are too close to rank with confidence."]}, "run_times": {"this_property": ["Our DFT code, r²SCAN+U single point with Bader charges (12 atoms, 108 k-points, spin-polarised): 61 s on 16 vCPUs (Intel Xeon)."]}}